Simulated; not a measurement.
{"formula": "KCd(CO3)2", "space_group": "C2/c", "property": "band gap", "method": {"name": "HSE06, without phonons or spin–orbit coupling", "program": "dft", "known_error": "In our tests HSE06 and r²SCAN disagreed on which magnets are half-metals, as on Co₂MnSi and Co₂FeSi, and we have no test of one spin's gap against measurement."}, "notes": ["HSE06 exaggerates a metal's splitting of the spins, and can make a half-metal of one that really has no such gap, or no moments.", "The calculation keeps the crystal's symmetry, so it could miss a gap that needs orbitals or charges to order, or atoms to pair.", "The remaining notes are on the crystal's structure and ground state.", "r²SCAN can give a metal moments that are too large, or that the real one lacks, and can choose the wrong order."], "caution": "The crystal's structure or ground state is in some doubt; see the notes after the results.", "structure": {"cell": {"a": 8.949, "b": 9.716, "c": 6.73, "beta": 108.97}, "sites": [["K", "4e", 0, 0.1053, 0.25], ["Cd", "4e", 0, 0.6604, 0.25], ["C", "8f", 0.2246, 0.3959, 0.2219], ["O", "8f", 0.1166, 0.3205, 0.1012], ["O", "8f", 0.1399, 0.1543, 0.6778], ["O", "8f", 0.2031, 0.4762, 0.7485]], "relaxed_in": "r²SCAN", "starting_structure": "a calculated one from the Alexandria database"}, "values": {"band_gap_eV": 0.0, "gap_of_one_spin_eV": 6.28, "sizes_of_the_largest_moments_within_atomic_spheres_μB": {"O": 0.12}}, "ground_state": {"method": "r²SCAN", "program": "dft", "energy_above_hull_meV_per_atom": 78, "band_gap_eV": 0.0, "magnetic_order": "ferromagnetic", "kind_of_order_is_decided_in_this_method": false}, "notes_on_the_results": {"notes": ["The valence and conduction bands overlap, by at least 0.15 eV.", "It is a half-metal in HSE06: the majority spin has a gap of 6.28 eV, with the Fermi level about 1.2 eV above the gap's lower edge.", "In r²SCAN it is a half-metal too.", "The remaining notes are on the crystal's structure and ground state.", "The crystal's carriers and moments are those of holes in its anions' p bands. A functional without exact exchange spreads such holes too far, and so can a hybrid on the same symmetric structure. A real crystal would probably trap them, on single anions or in bonds between two, and not be a magnetic metal."]}, "run_times": {"this_property": ["HSE06 single point with band energies (20 atoms, 60 k-points, bands at 9 k-points, spin-polarised): 41 s on 16 vCPUs (AMD EPYC)."]}}